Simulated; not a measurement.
{"formula": "La4CuAl3O12", "space_group": "Im-3m", "property": "altermagnetism and spin splitting", "method": {"name": "r²SCAN", "program": "dft", "known_error": "Its classing of a given order agreed with a second analysis for all 137 antiferromagnets in our tests, so it is as sure as the calculated order and structure."}, "notes": ["These values belong to the calculated collinear order, which may well not be the real one, and another order would have others.", "In the calculated order, spins are opposed in half of the Cu–Cu pairs at 6.59 Å and in 2/3 at 7.61 Å. The real crystal's pattern can be another.", "The remaining notes are on the crystal's structure and ground state.", "r²SCAN can choose the wrong magnetic order, or give one to a crystal that really has none."], "caution": "The crystal's structure or ground state is in some doubt; see the notes after the results.", "structure": {"cell": {"a": 7.61}, "sites": [["La", "8c", 0.25, 0.25, 0.25], ["Cu", "2a", 0, 0, 0], ["Al", "6b", 0, 0.5, 0.5], ["O", "12d", 0.25, 0, 0.5], ["O", "12e", 0.255, 0, 0]], "relaxed_in": "r²SCAN", "starting_structure": "a calculated one from the Alexandria database"}, "values": {"is_altermagnet": false, "largest_spin_moment_within_a_sphere_μB": 1.08}, "ground_state": {"method": "r²SCAN", "program": "dft", "energy_above_hull_meV_per_atom": 37, "magnetic_order": "antiferromagnetic"}, "notes_on_the_results": {"notes": ["It isn't an altermagnet, since a translation takes one spin's atoms to the other's, which makes the two spins' bands the same at every k-point. None of the orders that were searched is one.", "The remaining notes are on the crystal's structure and ground state.", "Without a U, the gap in r²SCAN of a compound with moments on an open d shell can be several times too narrow."]}}